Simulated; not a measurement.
{"formula": "Ca3Pt4Si4", "space_group": "Immm", "property": "surface energy and work function", "of": {"face": "(0 1 1)", "terminations": ["Ca, with Ca at 0.60 Å and Pt at 1.03 Å beneath it as cut", "Ca, with Pt at 0.43 Å beneath it as cut"]}, "method": {"name": "r²SCAN on a slab", "program": "dft", "known_error": "In our r²SCAN tests, work functions were 0.2 eV too low on average and up to 0.7 (37 faces of 16 crystals), and five elements' mean surface energies within 21% of measurement; compounds' are untested."}, "notes": ["The surface stress is rough: in our test on one face of a metal, it went from 0.8 to 1.9 N/m with the mesh and the thickness.", "The cut breaks 19.8 Ca–Si (3.12 to 3.23 Å), 15.8 Ca–Pt (3.17 to 3.37 Å), 4.0 Pt–Pt (2.97 Å) and 4.0 Pt–Si (2.44 Å) bonds per nm², for the two new faces together.", "The slab's two sides differ, so its energy and stress are their means, and any pair of numbers is in the order of the terminations.", "The slab is bare and stoichiometric. A learned potential (PET-OMat) chose its cut and starting positions, from which r²SCAN relaxed it, with its middle held. A reconstruction may have been missed, and no other thickness was tried.", "The values leave out spin–orbit coupling."], "values": {"mean_surface_energy_J_per_m2": 1.09, "work_function_eV": [2.47, 3.71], "mean_tensile_surface_stress_averaged_over_directions_N_per_m": 1.0, "outer_atoms_move_out_from_slab_middle_A": [{"Ca": -0.21}, {"Ca": -0.15}]}, "structure": {"cell": {"a": 4.152, "b": 4.245, "c": 23.941}, "sites": [["Ca", "2a", 0, 0, 0], ["Ca", "4j", 0.5, 0, 0.144], ["Pt", "4i", 0, 0, 0.2467], ["Pt", "4j", 0.5, 0, 0.4018], ["Si", "4i", 0, 0, 0.4512], ["Si", "4j", 0.5, 0, 0.3033]], "relaxed_in": "r²SCAN", "starting_structure": "a calculated one from the Alexandria database", "slab": {"atoms": 33, "thickness_A": 12.5, "surface_cell": {"a": 4.15, "b": 12.33, "gamma": 80.3}}}, "ground_state": {"method": "r²SCAN", "program": "dft", "energy_above_hull_meV_per_atom": 18, "magnetic_order": "none"}, "notes_on_the_results": {"notes": ["Another cut of this face gives 1.03 J/m²."]}, "run_times": {"this_property": ["The learned potential PET-OMat, first guess at the structure, which DFT may not use (11 atoms): 8 s on 4 vCPUs (Intel Xeon).", "The learned potential PET-OMat, screening and relaxations of candidate slabs, 3 runs (at most 112 atoms): from 59 s (1 face) to 6.4 min (15 faces) on 16 vCPUs (AMD EPYC), summing to 8.7 min.", "r²SCAN relaxation in a fixed cell, 4 runs (cell with vacuum): from 49 s (33 atoms, 27 k-points, 6 steps) to 2.2 min (66 atoms, 15 k-points, 6 steps) on 16 vCPUs, summing to 5.7 min.", "r²SCAN single point, 8 runs: from 23 s (11 atoms, 1,302 k-points) to 3.3 min (33 atoms, 70 k-points, cell with vacuum) on 16 vCPUs, summing to 15 min.", "Together these used 7.8 vCPU-hours.", "These runs were for 4 cuts of its faces together."]}}